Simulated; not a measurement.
{"title": "Dissociative adsorption, on bare Ir(111): SiMe₃(NMe₂) dissociates at its bond to NMe₂", "sort": "dissociative adsorption", "process": "Steps of this sort occur in an inhibitor's adsorption for area-selective deposition. These molecules and this surface are one of many combinations that were calculated for comparison, and need not be a working process.", "equation": "SiMe₃(NMe₂) → SiMe₃* + NMe₂*", "notation": "A star marks what is bound to the surface. Me is methyl and NMe₂ is dimethylamido.", "surface": "bare Ir(111)", "molecules": ["SiMe₃(NMe₂), (dimethylamino)trimethylsilane (DMATMS)"], "series": [{"series": "on several surfaces: SiMe₃(NMe₂) dissociates at its bond to NMe₂", "what_changes": "the surface", "here": "bare Ir(111)"}, {"series": "on bare Ir(111): SiMe₃L dissociates at its bond to L", "what_changes": "the ligand L", "here": "NMe₂"}], "method": {"slab": "The slab was cut from the bulk crystal, with 4 atomic layers. The lowest 2 are held at the bulk's places. The cell has r²SCAN+rVV10's own lattice constants. For this record DFT relaxed all but the 32 held atoms of the slab's 64 (Ir₆₄), in a periodic cell of 10.84 by 10.84 Å at 120° (1.02 nm²) that is 25 Å high.", "dft": "Plane-wave PAW DFT in our DFT code, with a cutoff of 570 eV (around which the plane waves fade out), a 3×3 mesh of k-points shifted from Γ by 0.5 and 0.5 of a step, Gaussian smearing of 0.2 eV and a dipole correction. Each gas is one molecule in a box, at the same cutoff. Structures were converged on r²SCAN+rVV10's own forces, to 0.03 eV/Å unless a doubt says otherwise, by our optimiser, in which a learned potential only chooses the next point. Each energy is then a single point with a search for lower electronic states, magnetic ones included. The values in rev-vdW-DF2 and RPBE are such single points on r²SCAN+rVV10's structures, and not those methods' own minima or saddles. RPBE has no dispersion term, so can put a state that dispersion binds, as it does a large adsorbed molecule, far too high.", "search": "Paths were searched with the potential PET-MAD (PET-MAD-S 1.6, learned from r²SCAN without spin), with D3(BJ) added. From 3 choices of reacting atoms it relaxed 336 poses with the bonds half made, tried to climb from 60 of them to saddles, and drove the bonds from 30 other starts, and found 36 paths, repeats included. The choices were of these sorts: over one Ir atom; with the molecule's Si brought to an Ir atom bonded to nine Ir, and its N to an Ir atom bonded to nine Ir; with only the ligand brought to an Ir atom bonded to nine Ir. A second learned potential made 166 further searches for saddles and relaxed 200 poses of the adsorbed gas. 7 of the lowest paths were then tried in DFT. The record gives one that runs downhill from the gas if there is one, and otherwise the lowest, preferring those without side reactions. Each saddle has a negative curvature in DFT, and was followed down on both sides. A lower path, or another reaction altogether, may exist. Any barrier between the gas and the path's start wasn't searched for in DFT.", "zero_point_terms": "They are harmonic, from the vibrations of 8 atoms at and around the reacting bonds, with all the others held. Each is for r²SCAN+rVV10's own states, and needn't suit a method whose value is between others. None is given for a value whose free molecule isn't wholly among those atoms. ", "warnings": "The optimiser's points go through the program's interface for dynamics, which can warn of a trajectory's energy whenever the search jumps to an unrelated structure. A real change of electronic state at a given structure shows against its single point, and is then listed as a doubt."}, "known_errors": ["This sort of step missed our check against measurements. Against 10 barriers from the gas to the dissociation of H₂, CH₄ and NH₃ on elemental metals, derived from experiments, r²SCAN+rVV10 was off by 0.34 eV on average (55% of their mean size), and too low in 9. Of 24 differences over 0.3 eV between those cases, r²SCAN+rVV10 had the right sign in 24, and was off by 0.26 eV (35%) on average. Most of the references are for a rigid face, where ours relaxes. That of H₂ on Ru is on the way in from the gas, where ours is a later saddle. No precursor was checked.", "In 97 random steps of this kind, searched with one potential, a second search with twice the tries found a path more than 0.1 eV lower, or one with no barrier, in 16, where barriers averaged 0.9 eV. Three slower ones hadn't ended, and neither search can find a mechanism that wasn't among its routes.", "On our structures, mostly of non-metals, VASP's single points repeated 133 of r²SCAN+rVV10's barriers to 0.008 eV on average (1% of their mean size), and 159 reaction energies to 0.012 eV (1%). A finer k-mesh moved such values by under 0.01 eV on average (under 1%), and by 0.17 eV at most.", "Energies are electronic ones, extrapolated to no smearing, with no zero-point, thermal or entropy terms and no spin–orbit coupling. They hold for this slab and coverage, and the slab's size wasn't varied for this case."], "doubts": ["Some of these results are doubtful; see the notes after them."], "reacting_bonds": {"site_and_mechanism": "with only the ligand brought to an Ir atom bonded to nine Ir", "bonds_to_break": ["Si65–N79"], "pairs_that_the_search_drew_together": ["N79–Ir52"]}, "outcome": "Three saddles were found on the path.", "values": [{"quantity": "barrier", "definition": "The energy of saddle 1 less that of intermediate 1. The barrier leaves out saddle 2 and saddle 3, since intermediate 2 already has the bonding of the path's end, but for which of some like atoms is which.", "eV": {"r²SCAN+rVV10": 1.08, "rev-vdW-DF2": 1.05, "RPBE": 1.32}, "agreement": "The slab's 2 methods with dispersion span 0.03 eV, or 3% of r²SCAN+rVV10's value.", "zero_point_term_to_add_eV": {"r²SCAN+rVV10": -0.04}}, {"quantity": "saddle's energy from the gas", "definition": "The energy of saddle 1 less that of the reactants apart. It's negative where the saddle lies below the gas's level.", "eV": {"rev-vdW-DF2": -0.04, "RPBE": 2.0}}, {"quantity": "reverse barrier", "definition": "The energy of saddle 1 less that of intermediate 3. It's the largest such rise on the way back from the path's end.", "eV": {"r²SCAN+rVV10": 1.3, "rev-vdW-DF2": 1.28, "RPBE": 1.6}, "agreement": "The slab's 2 methods with dispersion span 0.02 eV, or 2% of r²SCAN+rVV10's value.", "zero_point_term_to_add_eV": {"r²SCAN+rVV10": -0.02}}, {"quantity": "largest rise", "definition": "Each method's own largest rise from one state to a later one, between the reactants and the products, among the states that it calculated, but for saddle 2 and saddle 3. In r²SCAN+rVV10 it's from intermediate 1 to saddle 1.", "eV": {"r²SCAN+rVV10": 1.08, "rev-vdW-DF2": 1.05, "RPBE": 2.0}, "agreement": "The slab's 2 methods with dispersion span 0.03 eV, or 3% of r²SCAN+rVV10's value.", "zero_point_term_to_add_eV": {"r²SCAN+rVV10": -0.04}}, {"quantity": "adsorption energy", "definition": "The energy of intermediate 1 less that of the reactants apart. It's negative where the gas binds, before it reacts. Only places near the reacting sites were searched.", "eV": {"r²SCAN+rVV10": -1.42, "rev-vdW-DF2": -1.08, "RPBE": 0.68}, "agreement": "The slab's 2 methods with dispersion agree on the sign, and span 0.34 eV, or 24% of r²SCAN+rVV10's value. RPBE, without dispersion, has the opposite sign to r²SCAN+rVV10."}, {"quantity": "reaction energy", "definition": "The energy of the path's end less that of the reactants apart. It's negative where the step releases energy. The product is the minimum in which this path ends, and may not be the lowest.", "eV": {"r²SCAN+rVV10": -1.3, "rev-vdW-DF2": -0.96, "RPBE": 0.89}, "agreement": "The slab's 2 methods with dispersion agree on the sign, and span 0.34 eV, or 26% of r²SCAN+rVV10's value. RPBE, without dispersion, has the opposite sign to r²SCAN+rVV10."}, {"quantity": "reaction energy to the lowest product found", "definition": "The same equation's energy, to the lowest product of a separate search over sites and conformers, which a learned potential proposed and DFT relaxed. No path to that product was calculated. This case's series take this value. Its route or site, before it relaxed: over one Ir atom. In it Si65 is bonded to C70, C66, C74 and Ir63; N79 is bonded to C78, C80, Ir53 and Ir52.", "eV": {"r²SCAN+rVV10": -1.83, "rev-vdW-DF2": -1.43, "RPBE": 0.5}, "agreement": "The slab's 2 methods with dispersion agree on the sign, and span 0.40 eV, or 22% of r²SCAN+rVV10's value. RPBE, without dispersion, has the opposite sign to r²SCAN+rVV10."}], "notes": ["Where two minima follow each other on the path, the saddle between them wasn't located. They can differ in conformation or in bonding.", "No rate is given, since the barrier or the vibrations that were calculated don't support one."], "states": {"about": "All of these are r²SCAN+rVV10's, unless a key names another method. An atom's number is its place in the cell, and a bonded neighbour is any atom within about 1.3 times the sum of the covalent radii, which at a saddle can be a mere contact. Energies count from the surface before the step, with any arriving gas far away. An imaginary wavenumber is from DFT's curvature along a direction that the optimiser's model gave, so its size is a lower limit. Atoms' moments are Hirshfeld's. Where a molecule has no bound empty level, its LUMO is a state of its box. A d band's centre is taken from 10 eV below the Fermi level to 5 eV above. The dipole is the whole cell's, and is positive where its positive end is on top.", "in_order": [{"state": "the surface before the step", "is": "a minimum", "bonded_neighbours_Å": {"Ir52": "9 Ir at 2.68 to 2.71"}, "bader_charges_e": {"Ir52": -0.07}, "work_function_eV": 5.63, "d_band_centres_from_the_fermi_level_eV": {"Ir52": -2.39}, "dipole_e_Å": 0.01}, {"state": "the arriving gas", "is": "a molecule of SiC₅H₁₅N", "lengths_Å": {"Si65–N79": 1.73}, "bonded_neighbours_Å": {"Si65": "N79 1.73, C66 1.87, C70 1.87, C74 1.88", "N79": "C78 1.45, C80 1.45, Si65 1.73"}, "bader_charges_e": {"Si65": 3.02, "N79": -1.51}, "homo_lumo_gap_eV": {"r²SCAN+rVV10": 4.76}}, {"state": "the path's start", "is": "a minimum", "energy_eV": -1.42, "lengths_Å": {"Si65–N79": 1.85, "N79–Ir52": 2.31}}, {"state": "intermediate 1", "is": "a minimum", "energy_eV": -1.42, "lengths_Å": {"Si65–N79": 1.85, "N79–Ir52": 2.31}, "bonded_neighbours_Å": {"Ir52": "N79 2.31, 9 Ir at 2.73 to 2.81", "Si65": "N79 1.85, C66 1.85, C70 1.86, C74 1.88", "N79": "C78 1.49, C80 1.49, Si65 1.85, Ir52 2.31"}, "bader_charges_e": {"Ir52": 0.09, "Si65": 2.97, "N79": -1.34, "sum over the atoms from the gas": 0.18}, "work_function_eV": 4.0, "dipole_e_Å": 0.93}, {"state": "saddle 1", "is": "a saddle", "lengths_Å": {"Si65–N79": 2.11, "N79–Ir52": 2.12}, "imaginary_wavenumber_per_cm": 83, "bonded_neighbours_Å": {"Ir52": "N79 2.12, 9 Ir at 2.69 to 2.77", "Si65": "C70 1.90, C74 1.91, C66 1.97, N79 2.11, Ir64 2.70", "N79": "C78 1.47, C80 1.48, Si65 2.11, Ir52 2.12"}, "bader_charges_e": {"Ir52": 0.17, "Si65": 2.58, "N79": -1.16, "sum over the atoms from the gas": 0.13}, "work_function_eV": 4.54, "dipole_e_Å": 0.62, "other_bonds_since_the_reactants": "Ir64–Si65 formed"}, {"state": "intermediate 2", "is": "a minimum", "energy_eV": -1.29, "lengths_Å": {"Si65–N79": 3.78, "N79–Ir52": 1.94}, "other_bonds_since_the_reactants": "Ir64–Si65 formed"}, {"state": "saddle 2", "is": "a saddle", "energy_eV": -1.13, "lengths_Å": {"Si65–N79": 3.83, "N79–Ir52": 1.95}, "imaginary_wavenumber_per_cm": 76, "bonded_neighbours_Å": {"Ir52": "N79 1.95, 9 Ir at 2.71 to 2.87", "Si65": "C70 1.89, C74 1.90, C66 1.90, Ir64 2.58, Ir59 2.75", "N79": "C78 1.45, C80 1.45, Ir52 1.95"}, "bader_charges_e": {"Ir52": 0.26, "Si65": 2.38, "N79": -0.96, "sum over the atoms from the gas": 0.17}, "moments_muB": {"cell": 0.32, "Ir52": 0.12, "Si65": 0.0, "N79": 0.2}, "work_function_eV": 4.44, "dipole_e_Å": 0.68, "other_bonds_since_the_reactants": "Ir59–Si65 and Ir64–Si65 formed"}, {"state": "intermediate 3", "is": "a minimum", "energy_eV": -1.64, "lengths_Å": {"Si65–N79": 4.71, "N79–Ir52": 1.94}, "bonded_neighbours_Å": {"Ir52": "N79 1.94, 9 Ir at 2.72 to 2.85", "Si65": "C66 1.88, C70 1.88, C74 1.88, Ir59 2.40", "N79": "C78 1.45, C80 1.45, Ir52 1.94"}, "bader_charges_e": {"Ir52": 0.26, "Si65": 2.69, "N79": -0.96, "sum over the atoms from the gas": 0.41}, "moments_muB": {"cell": 0.43, "Ir52": 0.14, "Si65": 0.0, "N79": 0.26}, "work_function_eV": 4.48, "dipole_e_Å": 0.66, "other_bonds_since_the_reactants": "Ir59–Si65 formed"}, {"state": "saddle 3", "is": "a saddle", "energy_eV": -1.13, "lengths_Å": {"Si65–N79": 3.86, "N79–Ir52": 1.95}, "imaginary_wavenumber_per_cm": 78, "bonded_neighbours_Å": {"Ir52": "N79 1.95, 9 Ir at 2.71 to 2.88", "Si65": "C74 1.89, C70 1.90, C66 1.90, Ir63 2.58, Ir59 2.75", "N79": "C80 1.45, C78 1.45, Ir52 1.95"}, "bader_charges_e": {"Ir52": 0.26, "Si65": 2.38, "N79": -0.96, "sum over the atoms from the gas": 0.17}, "moments_muB": {"cell": 0.37, "Ir52": 0.13, "Si65": 0.0, "N79": 0.21}, "work_function_eV": 4.44, "dipole_e_Å": 0.68, "other_bonds_since_the_reactants": "Ir59–Si65 and Ir63–Si65 formed"}, {"state": "the path's end", "is": "a minimum", "energy_eV": -1.3, "lengths_Å": {"Si65–N79": 3.79, "N79–Ir52": 1.94}, "bonded_neighbours_Å": {"Ir52": "N79 1.94, 9 Ir at 2.72 to 2.89", "Si65": "C74 1.88, C70 1.89, C66 1.90, Ir63 2.43", "N79": "C80 1.45, C78 1.45, Ir52 1.94"}, "bader_charges_e": {"Ir52": 0.26, "Si65": 2.62, "N79": -0.95, "sum over the atoms from the gas": 0.36}, "moments_muB": {"cell": 0.45, "Ir52": 0.15, "Si65": 0.0, "N79": 0.25}, "work_function_eV": 4.47, "dipole_e_Å": 0.66, "other_bonds_since_the_reactants": "Ir63–Si65 formed"}]}, "structures": {"about": "Positions in Å of the reacting groups and the atoms that hold them, with the vacuum along +z. The slab is periodic in its plane, so two bonded atoms may be printed a cell apart. The minima and saddles are r²SCAN+rVV10's.", "the path's start": "Ir52 1.36 3.91 12.76; Ir59 -2.72 1.56 12.57; Ir63 -0.01 1.56 12.56; Ir64 -1.37 3.91 12.56; Si65 0.28 3.17 16.09; C66 -1.36 4.03 15.96; H67 -2.13 3.38 16.36; H68 -1.37 4.97 16.52; H69 -1.66 4.27 14.93; C70 0.21 1.35 15.75; H71 -0.25 0.87 16.62; H72 1.19 0.89 15.60; H73 -0.42 1.08 14.89; C74 0.83 3.31 17.88; H75 1.68 2.65 18.11; H76 -0.01 2.96 18.49; H77 1.07 4.31 18.22; C78 1.50 5.47 15.46; N79 1.54 4.04 15.06; C80 2.87 3.53 15.47; H81 2.32 6.02 14.97; H82 1.62 5.58 16.54; H83 0.55 5.93 15.14; H84 2.96 2.47 15.26; H85 3.04 3.72 16.54; H86 3.66 4.06 14.92", "saddle 1": "Ir52 1.37 3.93 12.69; Ir59 -2.72 1.56 12.55; Ir63 0.00 1.55 12.57; Ir64 -1.32 3.91 12.70; Si65 -0.73 3.46 15.29; C66 -2.69 3.25 15.40; H67 -3.07 2.42 14.80; H68 -2.85 2.99 16.45; H69 -3.26 4.16 15.17; C70 -0.28 1.68 15.76; H71 0.21 1.66 16.74; H72 0.38 1.14 15.07; H73 -1.20 1.09 15.83; C74 -0.69 4.54 16.86; H75 0.25 4.51 17.40; H76 -1.47 4.18 17.53; H77 -0.92 5.59 16.65; C78 1.49 5.44 15.25; N79 1.23 4.06 14.80; C80 2.24 3.23 15.49; H81 2.43 5.81 14.80; H82 1.61 5.49 16.33; H83 0.68 6.11 14.95; H84 2.20 2.20 15.14; H85 2.07 3.25 16.57; H86 3.24 3.62 15.28", "saddle 2": "Ir52 1.40 3.94 12.80; Ir59 -2.72 1.55 12.60; Ir63 0.01 1.54 12.56; Ir64 -1.38 3.88 12.64; Si65 -2.06 2.88 14.91; C66 -3.70 2.25 15.63; H67 -3.96 1.23 15.34; H68 -3.56 2.27 16.72; H69 -4.54 2.90 15.37; C70 -0.77 1.72 15.67; H71 -0.56 2.04 16.70; H72 0.18 1.68 15.14; H73 -1.17 0.70 15.70; C74 -1.96 4.56 15.79; H75 -1.10 5.17 15.53; H76 -1.94 4.36 16.87; H77 -2.86 5.14 15.56; C78 1.53 5.24 15.45; N79 1.60 3.99 14.73; C80 2.42 3.04 15.45; H81 2.50 5.78 15.39; H82 1.32 5.06 16.51; H83 0.77 5.90 15.03; H84 2.36 2.04 14.99; H85 2.10 2.98 16.49; H86 3.48 3.35 15.43", "saddle 3": "Ir52 1.41 3.94 12.80; Ir59 -2.72 1.57 12.60; Ir63 -0.03 1.56 12.64; Ir64 -1.37 3.93 12.56; Si65 -1.25 1.44 14.92; C66 -2.56 0.27 15.64; H67 -2.36 -0.77 15.37; H68 -2.47 0.37 16.73; H69 -3.58 0.51 15.35; C70 0.30 0.77 15.78; H71 0.13 0.88 16.86; H72 1.22 1.28 15.52; H73 0.42 -0.29 15.55; C74 -1.68 3.12 15.68; H75 -1.23 3.97 15.17; H76 -1.34 3.13 16.72; H77 -2.76 3.26 15.66; C78 1.07 5.27 15.45; N79 1.54 4.10 14.74; C80 2.62 3.47 15.47; H81 1.84 6.06 15.45; H82 0.84 5.01 16.48; H83 0.17 5.69 14.98; H84 2.85 2.48 15.06; H85 2.34 3.37 16.52; H86 3.54 4.08 15.40", "the path's end": "Ir52 1.40 3.93 12.82; Ir59 -2.73 1.57 12.56; Ir63 -0.03 1.54 12.68; Ir64 -1.37 3.91 12.57; Si65 -0.37 1.01 15.03; C66 -1.50 -0.41 15.59; H67 -1.25 -1.40 15.20; H68 -1.37 -0.46 16.68; H69 -2.56 -0.22 15.38; C70 1.27 0.53 15.83; H71 1.16 0.53 16.92; H72 2.10 1.19 15.56; H73 1.55 -0.48 15.52; C74 -1.15 2.48 15.91; H75 -0.72 3.43 15.60; H76 -1.03 2.37 16.99; H77 -2.22 2.52 15.68; C78 0.88 5.33 15.42; N79 1.56 4.25 14.73; C80 2.69 3.80 15.51; H81 1.51 6.24 15.44; H82 0.69 5.03 16.46; H83 -0.07 5.57 14.94; H84 3.20 2.96 15.03; H85 2.35 3.49 16.51; H86 3.42 4.62 15.64"}, "notes_on_the_results": {"doubts": ["The single point of intermediate 2 has a force of 0.15 eV/Å, where the run that made its structure had 0.01. That run had no spin, and the single point has moments.", "The single point of intermediate 3 has a force of 0.16 eV/Å, where the run that made its structure had 0.03. That run had no spin, and the single point has moments.", "The single point of saddle 3 has a force of 0.10 eV/Å, where the run that made its structure had 0.01. That run had no spin, and the single point has moments.", "The single point of the path's end has a force of 0.17 eV/Å, where the run that made its structure had 0.01. That run had no spin, and the single point has moments."]}, "run_times": ["search for the step's paths with the learned potential PET-MAD and D3(BJ), 2 runs (86 atoms): 4,312 to 4,522 s each on 16 vCPUs (AMD EPYC).", "first guesses at the step's saddles with the learned potential PET-MAD and D3(BJ), 2 runs (86 atoms): 266 to 434 s each on 16 vCPUs (AMD EPYC, Intel Xeon).", "searches for saddles and their ends with a learned potential, and not DFT, 6 runs (86 atoms): 28 to 261 s each on one shared H100.", "turning groups about their bonds, with no energies, 2 runs: 2 to 3 s each on 4 vCPUs (AMD EPYC).", "relaxations with a learned potential, and not DFT, 3 runs (86 atoms): 39 to 52 s each on one shared H100.", "checks of the proposed structures with the learned potential PET-MAD and D3(BJ), 3 runs (86 atoms): 23 to 207 s each on 8 vCPUs (AMD EPYC, Intel Xeon).", "r²SCAN+rVV10 relaxation in our DFT code, with the learned potential PET-MAD choosing the steps, 12 runs (64 to 86 atoms): 95 to 743 s each on 16 vCPUs (AMD EPYC, Intel Xeon).", "r²SCAN+rVV10 single point in our DFT code, with a search for lower electronic states, 20 runs (64 to 86 atoms): 545 to 2,257 s each on 16 vCPUs (AMD EPYC, AMD EPYC 9755, Intel Xeon, Intel Xeon 6975P-C).", "r²SCAN+rVV10 relaxation of a molecule in our DFT code, with the learned potential PET-MAD choosing the steps (22 atoms): 69 s on 8 vCPUs (AMD EPYC).", "r²SCAN+rVV10 single point of a molecule in our DFT code, with a search for lower electronic states (22 atoms): 54 s on 8 vCPUs (Intel Xeon).", "r²SCAN+rVV10 search for saddles and their ends in our DFT code, with the learned potential PET-MAD choosing the steps, 2 runs (86 atoms): 19,226 to 54,059 s each on 16 vCPUs (Intel Xeon).", "search for the lowest product with the learned potential PET-MAD and D3(BJ) (86 atoms): 487 s on 16 vCPUs (AMD EPYC).", "rev-vdW-DF2 single point of a molecule in our DFT code, with a search for lower electronic states (22 atoms): 45 s on 8 vCPUs (AMD EPYC).", "RPBE single point of a molecule in our DFT code, with a search for lower electronic states (22 atoms): 28 s on 8 vCPUs (AMD EPYC).", "rev-vdW-DF2 single point in our DFT code, with a search for lower electronic states, 4 runs (64 to 86 atoms): 251 to 1,147 s each on 16 vCPUs (AMD EPYC, AMD EPYC 9755, Intel Xeon).", "RPBE single point in our DFT code, with a search for lower electronic states, 4 runs (64 to 86 atoms): 260 to 584 s each on 16 vCPUs (AMD EPYC, Intel Xeon, Intel Xeon 6975P-C).", "r²SCAN+rVV10 force constants by finite differences in our DFT code, 9 runs (64 to 86 atoms): 198 to 3,301 s each on 16 vCPUs (AMD EPYC, AMD EPYC 9755, Intel Xeon, Intel Xeon 6975P-C).", "r²SCAN+rVV10 force constants by finite differences in our DFT code (22 atoms): 505 s on 8 vCPUs (AMD EPYC).", "rev-vdW-DF2 single points on 6 structures in our DFT code, with a search for lower electronic states (86 atoms): 1,909 s on 32 vCPUs (Intel Xeon).", "RPBE single points on 6 structures in our DFT code, with a search for lower electronic states (86 atoms): 1,341 s on 32 vCPUs (Intel Xeon)."]}